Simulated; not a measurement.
{"film": "amorphous In–Ga–Zn oxide (In:Ga:Zn = 1:3:2)", "defect": "an oxygen vacancy", "method": "Plane-wave PAW DFT in VASP 6.6.1, with the potentials In_d, Ga_d_GW, Zn, O and H, at 450 eV, in a periodic amorphous cell of about 72 metal atoms, made self-consistent at the one k-point (¼, ¼, ¼). Each run begins with a rough one in PBEsol, which in a charged cell gives a BRMIX warning, as it starts from neutral atoms. Every run is a single point at a structure that r²SCAN relaxed in our DFT code, in a cell that a learned potential had quenched. A defect's structure is a minimum from a search about one site. It needn't be the lowest there, nor its charge the stable one. The cell has one defect for about 100 O, and a uniform background cancels any charge. Its O are matched to the perfect film's by the least movement, which also names any vacant site, and a distance from the defect is from the nearest of that site and its H. The O K edge is the absorption of X-rays by one O's 1s electron, in the dipole approximation, as the mean of three polarisations. The cell is made self-consistent, without spin, with a whole 1s electron or half of one taken from that O and from the cell, in the meta-GGA r²SCAN or LAK. With that density held, the empty levels are found at four special k-points. A line's energy is its level, plus the cost in total energy of the whole hole in the same functional, plus one constant for each method, which puts crystalline ZnO's highest peak at 537.6 eV, the median of seven published spectra, which span 1.1 eV. Lines are Gaussians, 1 eV wide at half height, and there are no vibrations or excitations of a second electron. Everything is for 528 to 548 eV. The edge is where the cross-section first reaches 0.25 Mb, the mean energy is weighted by it, and a peak is a maximum that stands out by 3% of the highest. An initial-state shift is the depth of r²SCAN's 1s level with no hole, less the mean in the perfect cell. For that, the levels of the half of the atoms that lie furthest from the defect are aligned with the perfect cell's. The O is the hydroxyl's, or at a vacancy the one within 4 Å whose level the vacancy changes most, up or down. It's compared with the O at the same site of the perfect film. A film's spectrum would be the mean over all its O. The initial-state shifts aren't corrected for the charged defect's periodic images or background. In, Ga and Zn count as bonded to O within 2.65, 2.35 and 2.5 Å, and to H within 2.45, 2.2 and 2.25, and H to O within 1.3.", "film's_making": "The film is modelled by 8 cubic, periodic and stoichiometric cells of 168 atoms, with no surface and no hydrogen of their own. A learned potential cooled each from a melt, at 10 K/ps from 1,900 to 700 K, at no pressure. r²SCAN relaxed the cells to zero pressure, though a cube keeps a shear stress of about 1 GPa, and aged them: it put a vacancy (neutral, and +2) or a proton at each O, or a hydride beside each metal atom, relaxed, undid that and relaxed again, and kept any form that was over 0.04 eV lower with no O–O or metal–metal bond. A wider search can still find lower ones. A sputtered or ALD film isn't made so, and its structure may differ.", "known_errors": "At three sites in r²SCAN with a whole hole, a 3×3×3 mesh in place of the four k-points changed the cross-section by 1% on average, and moved the edge and peaks by at most 0.1 eV, though a faint peak can come or go. No larger cell was tried, and no second code has repeated a spectrum.", "lab_check": "Six measured peaks of crystalline β-Ga₂O₃, In₂O₃ and Mg(OH)₂ were compared with our nearest ones. On the scale that we had fixed beforehand, from the highest peaks of ZnO and MgO, r²SCAN's with a whole hole were 1.0 eV off on average, or 30% of the peaks' spacing, which misses our bar of 15%. That matched different peaks of MgO, so after seeing the spectra we set the scale here on ZnO alone. On it the miss is 0.5 eV (15%) with a whole hole in either functional, which is no fresh test. Half a hole does as well on the oxides, but gives no separate first peak in the hydroxide. The heights weren't checked, and we found no measured spectrum of a film like these or of a defect.", "series": "O K edges: oxygen vacancies in amorphous In–Ga–Zn oxide (In:Ga:Zn = 1:3:2)", "cell": {"name": "cell 6, site 100", "atoms_with_no_defect": "In12 Ga36 Zn24 O96", "side_Å": 12.77, "film's_density_g/cm³": 5.48}, "charge": "+2", "metals_about_the_vacant_site_in_the_perfect_film": "InGa2", "atoms_within_4_Å_of_the_defect_or_described_below,_by_their_numbers_in_this_cell,_xyz_in_Å": "the vacant site: 0.00 0.00 0.00; O 150: -1.23 -0.72 1.86; Ga 46: 0.21 -1.85 1.46; O 75: -0.61 2.35 0.00; In 9: -1.73 1.22 1.35; Ga 36: 1.70 0.87 -1.66; O 99: -1.22 -1.23 -1.98; O 79: 1.67 -0.92 2.00; O 117: 1.95 -0.99 -1.73; Zn 65: 0.38 -2.26 -1.80; O 78: 0.25 -2.92 0.04; O 161: 2.53 1.60 -0.26; O 74: -3.05 0.86 -0.27; Zn 52: -2.90 -1.00 -1.09; O 101: 0.50 1.18 -3.04; In 4: 3.12 0.44 1.38; Zn 67: -2.19 2.62 -1.31; In 11: -1.19 -0.05 -3.64; Ga 16: 0.21 3.91 0.56", "O": "atom 75", "is": "the most changed O within 4 Å", "neighbours_(and_how_many_O_each_metal_has)": "Ga at 1.85 Å (4 O), Zn at 2.07 Å (5 O), In at 2.09 Å (5 O)", "from_the_defect_Å": 2.43, "in_the_perfect_film": "Ga at 1.88 Å (4 O), Ga at 2.00 Å (4 O), Zn at 2.12 Å (5 O), In at 2.29 Å (5 O)", "moved_from_there_Å": 0.36, "initial-state_shift_in_r²SCAN_eV": 0.15, "of_which_the_change_from_the_perfect_film_eV": -0.58, "absorption_in_the_perfect_film": {"cross-section_in_Mb_at_every_0.5_eV_from_528_eV": {"r²SCAN, whole hole": "0.00 0.00 0.00 0.00 0.00 0.00 0.00 0.02 0.08 0.22 0.49 0.81 1.03 1.03 1.05 1.11 1.10 1.11 0.94 0.77 0.71 0.78 0.87 0.80 0.67 0.51 0.37 0.31 0.29 0.27 0.25 0.25 0.23 0.24 0.26 0.28 0.31 0.34 0.36 0.36 0.36", "r²SCAN, half a hole": "0.00 0.00 0.00 0.00 0.00 0.00 0.01 0.04 0.13 0.29 0.47 0.65 0.81 0.89 0.96 1.02 1.17 1.33 1.27 1.07 0.96 1.02 1.11 1.12 0.97 0.71 0.54 0.45 0.39 0.35 0.32 0.30 0.30 0.31 0.31 0.33 0.36 0.39 0.40 0.40 0.41", "LAK, whole hole": "0.00 0.00 0.00 0.00 0.00 0.00 0.00 0.03 0.10 0.25 0.52 0.83 1.02 1.00 1.03 1.11 1.08 1.05 0.88 0.72 0.67 0.74 0.83 0.76 0.64 0.49 0.35 0.30 0.28 0.27 0.25 0.24 0.24 0.24 0.26 0.28 0.31 0.33 0.35 0.36 0.36"}, "peaks_in_eV_(and_Mb)": {"r²SCAN, whole hole": "536.3 (1.12), 539.0 (0.87)", "r²SCAN, half a hole": "536.6 (1.34), 539.3 (1.13)", "LAK, whole hole": "534.1 (1.03), 535.5 (1.11), 539.0 (0.83)"}, "edge_eV": {"r²SCAN, whole hole": 532.56, "r²SCAN, half a hole": 532.4, "LAK, whole hole": 532.49}, "mean_energy_eV": {"r²SCAN, whole hole": 538.34, "r²SCAN, half a hole": 538.7, "LAK, whole hole": 538.32}}, "absorption_with_the_defect": {"cross-section_in_Mb_at_every_0.5_eV_from_528_eV": {"r²SCAN, whole hole": "0.00 0.00 0.00 0.00 0.00 0.03 0.13 0.25 0.38 0.53 0.75 0.99 1.00 0.95 1.02 1.01 0.98 0.77 0.56 0.51 0.53 0.55 0.59 0.63 0.53 0.44 0.38 0.34 0.28 0.24 0.24 0.25 0.29 0.34 0.38 0.42 0.43 0.43 0.44 0.47 0.52", "r²SCAN, half a hole": "0.00 0.00 0.00 0.00 0.01 0.04 0.13 0.29 0.45 0.53 0.63 0.78 0.87 0.97 1.09 1.21 1.23 1.03 0.85 0.79 0.72 0.69 0.80 0.80 0.67 0.57 0.51 0.42 0.34 0.30 0.29 0.33 0.36 0.38 0.43 0.45 0.45 0.45 0.48 0.54 0.57", "LAK, whole hole": "0.00 0.00 0.00 0.00 0.01 0.05 0.16 0.25 0.39 0.57 0.82 1.01 0.95 0.94 1.03 0.99 0.90 0.69 0.52 0.49 0.51 0.52 0.56 0.59 0.52 0.44 0.37 0.32 0.27 0.24 0.24 0.26 0.30 0.36 0.39 0.42 0.41 0.41 0.43 0.46 0.50"}, "peaks_in_eV_(and_Mb)": {"r²SCAN, whole hole": "533.7 (1.02), 535.1 (1.02), 539.4 (0.63)", "r²SCAN, half a hole": "535.8 (1.25), 539.2 (0.82)", "LAK, whole hole": "533.6 (1.02), 535.1 (1.03), 539.4 (0.60)"}, "edge_eV": {"r²SCAN, whole hole": 531.51, "r²SCAN, half a hole": 531.4, "LAK, whole hole": 531.5}, "mean_energy_eV": {"r²SCAN, whole hole": 538.33, "r²SCAN, half a hole": 538.54, "LAK, whole hole": 538.28}}, "change_from_the_perfect_film_eV": {"edge": {"r²SCAN, whole hole": -1.05, "r²SCAN, half a hole": -0.99, "LAK, whole hole": -0.98}, "mean energy": {"r²SCAN, whole hole": -0.01, "r²SCAN, half a hole": -0.16, "LAK, whole hole": -0.04}}, "run_times": ["r²SCAN ground state, with core levels and field gradients, in VASP, 2 runs (167 to 168 atoms): 579 to 1,169 s each on 16 vCPUs (AMD EPYC).", "r²SCAN single point with a core hole, and its absorption at that density, in VASP, 2 runs (167 to 168 atoms): 2,983 to 3,232 s each on 16 vCPUs (AMD EPYC, Intel Xeon).", "r²SCAN single point with half a core hole, and its absorption at that density, in VASP, 2 runs (167 to 168 atoms): 1,422 to 3,739 s each on 16 vCPUs (AMD EPYC).", "LAK single point with a core hole, and its absorption at that density, in VASP, 2 runs (167 to 168 atoms): 1,792 to 2,059 s each on 16 vCPUs (AMD EPYC).", "LAK ground state, with core levels and field gradients, in VASP, 2 runs (167 to 168 atoms): 613 to 929 s each on 16 vCPUs (AMD EPYC, Intel Xeon)."]}